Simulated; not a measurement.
{"formula": "Ta4Nb3Co6", "space_group": "R-3m", "property": "magnetic ordering temperature, exchange couplings and magnons", "method": {"name": "r²SCAN linear response, with a classical Monte Carlo", "program": "The DFT code and UppASD 6.0.2"}, "notes": ["The spins are turned slightly, with all the electrons free to relax, and the energy is mapped on E = −Σ J e·e over pairs of unit vectors, so a positive J favours parallel spins.", "The model leaves out anisotropy, which can hold a collinear order against a small gain.", "The Curie–Weiss temperature is much rougher than an ordering temperature, and can have the wrong sign where couplings compete.", "A coupling's neighbours are the number of such pairs that an atom of its first site has, on average.", "The values leave out spin–orbit coupling.", "The remaining notes are on the crystal's structure and ground state.", "r²SCAN puts the magnetic metals Cr, Fe and Co too low in energy beside many of their compounds, so one that has been made can seem unstable, most of all where that element is among its competing phases.", "r²SCAN can give a metal moments that are too large, or that the real one lacks, and can choose the wrong order."], "caution": "Some of these results are doubtful; see the notes after them.", "structure": {"cell": {"a": 4.941, "c": 26.319}, "sites": [["Ta", "6c", 0, 0, 0.1656], ["Ta", "6c", 0, 0, 0.4498], ["Nb", "3a", 0, 0, 0], ["Nb", "6c", 0, 0, 0.3453], ["Co", "18h", 0.1629, 0.8371, 0.7459]], "relaxed_in": "r²SCAN", "starting_structure": "a calculated one from the Open Quantum Materials Database"}, "values": {"neel_temperature_K": null, "mean_field_temperature_K": null, "curie_weiss_temperature_K": -150, "model_keeps_the_order": false, "magnon_bandwidth_meV": null, "mean_spins_with_what_they_induce_μB": {"Co": 0.88}, "chief_couplings": [{"pair": "Co–Co", "distance_Å": 2.42, "neighbours": 0.667, "spins": "parallel", "J_meV": 17.7}, {"pair": "Co–Co", "distance_Å": 2.42, "neighbours": 1.33, "spins": "opposed", "J_meV": -15.5}, {"pair": "Co–Co", "distance_Å": 2.53, "neighbours": 0.667, "spins": "parallel", "J_meV": 17.1}, {"pair": "Co–Co", "distance_Å": 2.53, "neighbours": 1.33, "spins": "opposed", "J_meV": -6.7}, {"pair": "Co–Co", "distance_Å": 4.28, "neighbours": 1.33, "spins": "parallel", "J_meV": 4.9}, {"pair": "Co–Co", "distance_Å": 4.28, "neighbours": 2.67, "spins": "opposed", "J_meV": 0.5}, {"pair": "Co–Co", "distance_Å": 4.42, "neighbours": 2, "spins": "33% opposed", "J_meV": -1.4}, {"pair": "Co–Co", "distance_Å": 4.94, "neighbours": 2.67, "spins": "parallel", "J_meV": -4.1}, {"pair": "Co–Co", "distance_Å": 4.94, "neighbours": 2, "spins": "parallel", "J_meV": -2.1}, {"pair": "Co–Co", "distance_Å": 4.94, "neighbours": 1.33, "spins": "parallel", "J_meV": -0.4}, {"pair": "Co–Co", "distance_Å": 5.09, "neighbours": 1, "spins": "opposed", "J_meV": -2.5}, {"pair": "Co–Co", "distance_Å": 5.22, "neighbours": 4, "spins": "33% opposed", "J_meV": -1.6}]}, "ground_state": {"method": "r²SCAN", "program": "dft", "energy_above_hull_meV_per_atom": 45, "magnetic_order": "antiferromagnetic"}, "notes_on_the_results": {"notes": ["In this calculation it is a metal.", "All of one atom's couplings add up to: Co +51.3 meV. In such a sum each counts as positive where it favours this order. The model fades them out between 12 and 24 Å, and each sum is of the faded ones, though the chief couplings are given whole. Couplings that aren't listed change these sums markedly. Pairs that the crystal's symmetry relates have different couplings in this order, which no Heisenberg model on a rigid lattice would give. One cause may be that the order strains the cell, so that the pairs' lengths differ from those listed by up to 0.07 Å. The couplings are therefore averaged for all but the magnons, and then add up to: Co −11.2 meV. In the model, parallel spins lie 14 meV per spin above this order, with the structure held.", "Cooled in UppASD, the model ends in a spiral or canted state, 20 meV per spin below this order. In that state the Co–Co pairs at 4.28 Å that are opposed in this order have a mean cosine of +1.00, and the Co–Co pairs at 4.94 Å that are parallel in this order have a mean cosine of −0.50.", "In a classical Monte Carlo (UppASD) the cooled state orders at 56 K, against 108 K in mean field. Since that state isn't the collinear order that was calculated, neither of its temperatures is given as a value. Couplings from small turns may not hold so far from the calculated order, so they suggest only that turning some spins would lower it. In one direction the order has next to no stiffness, so the Monte Carlo's figure depends much on the shape of the sample that was simulated, and isn't given as a value.", "The response is on a k-mesh of 500 points, with a smearing of 0.1 eV.", "A metal's distant couplings converge slowly. In our test on 142 metals of up to 16 atoms, by the force theorem, a k-mesh 1.5 times as fine, with the couplings faded out by 36 Å, changed the mean-field temperature by a median 1%. It changed those stiffnesses and magnon speeds that we would give as values by a median 3%, and one in ten by over 14%, and it reversed the order's stability against small turns in 9 of the metals.", "The remaining notes are on the crystal's structure and ground state.", "In its magnetic order, a distortion strains the crystal by up to 1.4% and shifts atoms by up to 0.01 Å, which is averaged out in the structure that is given."]}, "run_times": {"this_property": ["r²SCAN single point (13 atoms, 100 k-points, spin-polarised, light settings): 34 s on 4 vCPUs (AMD EPYC).", "r²SCAN single point with exchange couplings (13 atoms, 500 k-points, spin-polarised): 15 min on 60 vCPUs (Intel Xeon).", "UppASD, classical Heisenberg Monte Carlo temperature scan with the model's ground state and spin waves (6 spins and 5,616 couplings per cell, supercells of some thousands of spins): 16 min on 4 vCPUs (AMD EPYC).", "Together these used 16 vCPU-hours."]}}